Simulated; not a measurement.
{"material": "amorphous Sr₀.₇Nb₀.₃O₁.₄₅ on GaN", "family": "amorphous insulators on GaN and silicon carbide", "design": {"channel": "GaN", "host": "Sr", "guest": "Nb", "share": 0.3, "nitrogen": 0}, "what": "one cell of amorphous Sr₀.₇Nb₀.₃O₁.₄₅", "formula": "Nb12Sr28O58", "method": "Quenched from the melt with the learned potential PET-MAD, which also gave the vibrations, and relaxed with its cell in r²SCAN (our DFT code). The gap with vibrations is from one snapshot, so its difference from the gap at rest is noisy. A gap is at Γ. It passes over one filled level for every 20 anions, and up to as many empty ones that are spread over fewer than ten atoms. Our DFT code is version 0.2.0, and VASP is version 6.6.1, in our patched build r10. PET-MAD gives forces in two ways, as the gradient of its energy and by a quicker direct prediction, which needn't agree with it. This cell was quenched with the gradient, and the glasses in the method's own check against measurements with the direct forces. The optical permittivity is from r²SCAN in VASP.", "check_against_measurements": {"summary": "Barriers for holes were compared with 18 photoemission values from three groups, mostly of simple oxides on GaN. A change of insulator within one group's values was 0.63 eV off, against 1.03 eV for predicting no change, but among the metal oxides alone it was hardly better than predicting no change. Barriers for electrons failed the same check (1.6 eV off, no better than no change), and oxynitrides, the interface's own dipole and the other properties are unchecked.", "properties": {"barrier for holes": {"bar": "missed, with an error in a change of 0.63 eV, where 0.5 was allowed and predicting no change gives 1.03", "least_change_taken_as_resolved": "0.65 eV"}}, "failed": {"barrier for electrons": "an error in a change of 1.63 eV, against a bar of 0.50 and 1.60 for predicting no change"}}, "known_limit": "Against 12 measured cases on GaN and SiC, ten of this method's conduction edges were within about 0.8 eV, as often high as low. MgO's was about 3 eV too low, and that of an oxide of Al and Ti 1.5 eV too high. So a change in the barrier for electrons between insulators was no better than predicting none.", "caveats": ["By our own rule, a cell is partly crystallised if its cations' strongest Bragg peak is over half a perfect crystal's. Glassy ones have 0.15 to 0.4 of it, and some lie between.", "The hybrid's gaps of these glasses can miss those of real films by about 2 eV either way. Silica's is 9.9 eV against a measured 8.9 (Afanas'ev and Stesmans, 2000), and MgO's barriers on GaN are 2.3 eV for holes and 0.1 for electrons, against a measured 1.2 and 2.8 (Supardan and colleagues, 2019)."], "quench_ps": 13.8, "partly_crystallised": false, "density_g_cm3": 4.421, "optical_permittivity_zz": 3.327, "gap_ev": {"r2scan": 3.486, "hse06": 4.454, "dielectric_dependent_pbe0": 5.628, "dielectric_dependent_pbe0_with_vibrations": 5.231}, "cations": {"Nb": {"anions_around": 4.917, "median_bond_angstrom": 1.883}, "Sr": {"anions_around": 6.214, "median_bond_angstrom": 2.554}}, "largest_force_left_ev_angstrom": 0.051, "structure_from_learned_potential": {"lattice_angstrom": [[12.076, 0.0, 0.0], [0.0, 12.076, 0.0], [0.0, 0.0, 12.076]], "sites_fractional": [["O", 0.306, 0.3412, 0.0814], ["Nb", 0.1097, 0.2647, 0.443], ["Nb", 0.1777, 0.4865, 0.0084], ["O", 0.6618, 0.5967, 0.6948], ["Sr", 0.0204, 0.7861, 0.885], ["Sr", 0.5067, 0.8617, 0.6995], ["O", 0.4772, 0.4948, 0.9052], ["O", 0.8499, 0.6984, 0.5689], ["Sr", 0.0616, 0.0248, 0.6173], ["O", 0.3192, 0.5584, 0.0405], ["O", 0.0563, 0.3771, 0.0262], ["O", 0.1511, 0.5202, 0.1713], ["O", 0.5397, 0.8655, 0.8957], ["O", 0.9948, 0.2475, 0.3427], ["Sr", 0.5179, 0.0509, 0.9701], ["Sr", 0.7917, 0.224, 0.3477], ["O", 0.4343, 0.3146, 0.7105], ["O", 0.2325, 0.1534, 0.7052], ["O", 0.7786, 0.7549, 0.3347], ["Nb", 0.7736, 0.6987, 0.7026], ["Sr", 0.2506, 0.987, 0.8434], ["Sr", 0.6375, 0.4327, 0.8164], ["O", 0.8567, 0.6794, 0.8304], ["O", 0.4547, 0.5198, 0.5754], ["O", 0.4576, 0.9958, 0.3708], ["Sr", 0.9132, 0.5024, 0.9277], ["O", 0.6888, 0.0116, 0.3574], ["O", 0.5909, 0.2164, 0.3977], ["O", 0.7289, 0.0609, 0.9595], ["Sr", 0.7369, 0.8539, 0.9454], ["O", 0.7924, 0.3623, 0.5049], ["Sr", 0.3255, 0.4796, 0.2394], ["O", 0.1908, 0.6077, 0.6779], ["Sr", 0.1202, 0.7168, 0.144], ["O", 0.9025, 0.4113, 0.7381], ["O", 0.092, 0.6081, 0.9619], ["O", 0.4459, 0.0676, 0.7732], ["Sr", 0.8094, 0.5554, 0.4266], ["Nb", 0.8502, 0.7463, 0.1841], ["O", 0.4378, 0.8956, 0.1386], ["Sr", 0.6891, 0.5156, 0.1533], ["Sr", 0.0033, 0.7523, 0.4387], ["Nb", 0.9363, 0.0834, 0.9415], ["O", 0.128, 0.8564, 0.7322], ["Sr", 0.0836, 0.29, 0.7867], ["Sr", 0.3381, 0.1607, 0.3451], ["O", 0.3178, 0.0579, 0.013], ["Sr", 0.3301, 0.8369, 0.4133], ["O", 0.3267, 0.8798, 0.6096], ["O", 0.7001, 0.2755, 0.6963], ["Sr", 0.5681, 0.3489, 0.5446], ["Sr", 0.7437, 0.0713, 0.7526], ["O", 0.9099, 0.8031, 0.0488], ["O", 0.2264, 0.0726, 0.2097], ["O", 0.9064, 0.9611, 0.8466], ["O", 0.0796, 0.3356, 0.5746], ["Sr", 0.4136, 0.7278, 0.9636], ["Nb", 0.8418, 0.3094, 0.6429], ["O", 0.9098, 0.171, 0.6425], ["Sr", 0.7776, 0.888, 0.4938], ["O", 0.9803, 0.8129, 0.2529], ["O", 0.8797, 0.5963, 0.1692], ["Sr", 0.346, 0.5112, 0.7539], ["O", 0.366, 0.623, 0.3756], ["Nb", 0.4952, 0.6116, 0.4594], ["O", 0.9629, 0.9487, 0.4719], ["Sr", 0.5958, 0.8465, 0.2679], ["Nb", 0.2915, 0.9436, 0.1261], ["Sr", 0.1686, 0.5327, 0.4967], ["Nb", 0.3835, 0.1738, 0.6814], ["Nb", 0.4431, 0.3928, 0.0193], ["Sr", 0.9851, 0.4295, 0.2266], ["O", 0.0865, 0.1064, 0.8934], ["O", 0.5034, 0.4445, 0.1485], ["O", 0.6032, 0.5309, 0.3867], ["O", 0.8838, 0.2148, 0.8838], ["Nb", 0.5726, 0.0693, 0.4439], ["O", 0.5338, 0.7613, 0.4752], ["O", 0.1874, 0.7405, 0.5093], ["Sr", 0.7434, 0.2575, 0.0379], ["O", 0.2206, 0.8596, 0.2449], ["O", 0.7372, 0.4446, 0.9763], ["O", 0.7888, 0.3547, 0.2139], ["O", 0.4308, 0.1593, 0.5338], ["Nb", 0.2327, 0.761, 0.6645], ["O", 0.6993, 0.7584, 0.1244], ["O", 0.9632, 0.0919, 0.0945], ["O", 0.72, 0.8432, 0.7077], ["O", 0.6273, 0.0205, 0.58], ["Sr", 0.043, 0.0039, 0.2855], ["O", 0.2196, 0.4115, 0.8733], ["O", 0.0031, 0.5499, 0.3981], ["Sr", 0.1671, 0.1973, 0.0619], ["O", 0.3528, 0.7289, 0.7694], ["O", 0.5331, 0.2722, 0.9833], ["O", 0.1643, 0.1224, 0.4576], ["O", 0.226, 0.8501, 0.0136], ["O", 0.2286, 0.3419, 0.3772]]}, "structure_after_r2scan": {"lattice_angstrom": [[12.158, -0.021, -0.346], [-0.021, 11.268, -0.035], [-0.346, -0.035, 12.336]], "sites_fractional": [["O", 0.2806, 0.3669, 0.1288], ["Nb", 0.1549, 0.2457, 0.4272], ["Nb", 0.1565, 0.4956, 0.0218], ["O", 0.6268, 0.5597, 0.6794], ["Sr", 0.0081, 0.6999, 0.7626], ["Sr", 0.5079, 0.8705, 0.7054], ["O", 0.4669, 0.5225, 0.9302], ["O", 0.8453, 0.6923, 0.5914], ["Sr", 0.0707, 0.0434, 0.5954], ["O", 0.2986, 0.5831, 0.0508], ["O", 0.0452, 0.3724, 0.0291], ["O", 0.1184, 0.5631, 0.158], ["O", 0.5392, 0.864, 0.8974], ["O", 0.0322, 0.2362, 0.3331], ["Sr", 0.5275, 0.0491, 0.9884], ["Sr", 0.8316, 0.1896, 0.3954], ["O", 0.4413, 0.3422, 0.7195], ["O", 0.2588, 0.154, 0.7005], ["O", 0.7759, 0.757, 0.3486], ["Nb", 0.7324, 0.6826, 0.6893], ["Sr", 0.2711, 0.9686, 0.8339], ["Sr", 0.6039, 0.3906, 0.8624], ["O", 0.8133, 0.6421, 0.8137], ["O", 0.3872, 0.5997, 0.5706], ["O", 0.4582, 0.0271, 0.3543], ["Sr", 0.8866, 0.499, 0.9435], ["O", 0.6869, 0.0217, 0.3702], ["O", 0.5984, 0.2479, 0.3967], ["O", 0.7205, 0.0433, 0.9644], ["Sr", 0.7389, 0.8267, 0.9436], ["O", 0.7967, 0.3653, 0.5331], ["Sr", 0.306, 0.5733, 0.2455], ["O", 0.1726, 0.6099, 0.6786], ["Sr", 0.0614, 0.7635, 0.0746], ["O", 0.9411, 0.3979, 0.7479], ["O", 0.0778, 0.598, 0.9291], ["O", 0.4845, 0.0861, 0.7768], ["Sr", 0.7978, 0.5556, 0.4299], ["Nb", 0.8154, 0.7215, 0.1938], ["O", 0.4311, 0.8892, 0.1376], ["Sr", 0.6681, 0.41, 0.1741], ["Sr", 0.0006, 0.7606, 0.4061], ["Nb", 0.9829, 0.0411, 0.9081], ["O", 0.1294, 0.8601, 0.6917], ["Sr", 0.1219, 0.3028, 0.7717], ["Sr", 0.3828, 0.2359, 0.2691], ["O", 0.3264, 0.0642, 0.0051], ["Sr", 0.303, 0.9027, 0.3995], ["O", 0.3372, 0.8902, 0.5942], ["O", 0.7052, 0.2821, 0.7226], ["Sr", 0.5832, 0.3714, 0.5652], ["Sr", 0.7133, 0.067, 0.7696], ["O", 0.8706, 0.6848, 0.0528], ["O", 0.2442, 0.0922, 0.1992], ["O", 0.9515, 0.884, 0.8748], ["O", 0.1141, 0.2997, 0.561], ["Sr", 0.4185, 0.7342, 0.9751], ["Nb", 0.8439, 0.301, 0.666], ["O", 0.8955, 0.1546, 0.6236], ["Sr", 0.7776, 0.8971, 0.5072], ["O", 0.9466, 0.8181, 0.2227], ["O", 0.8045, 0.5569, 0.2292], ["Sr", 0.3462, 0.5314, 0.7658], ["O", 0.4329, 0.7232, 0.3633], ["Nb", 0.5005, 0.6506, 0.4856], ["O", 0.9599, 0.9714, 0.4461], ["Sr", 0.5819, 0.8529, 0.2778], ["Nb", 0.2891, 0.9486, 0.1168], ["Sr", 0.16, 0.52, 0.5045], ["Nb", 0.4049, 0.1865, 0.6826], ["Nb", 0.4035, 0.4259, 0.041], ["Sr", 0.9747, 0.4297, 0.2355], ["O", 0.1131, 0.0987, 0.8549], ["O", 0.4729, 0.4798, 0.1709], ["O", 0.5799, 0.5276, 0.4323], ["O", 0.8892, 0.1543, 0.8512], ["Nb", 0.5718, 0.0944, 0.4433], ["O", 0.6024, 0.7595, 0.5473], ["O", 0.1912, 0.7378, 0.486], ["Sr", 0.8245, 0.2002, 0.0508], ["O", 0.1972, 0.8635, 0.2194], ["O", 0.7407, 0.3843, 0.9996], ["O", 0.8155, 0.2826, 0.2299], ["O", 0.4467, 0.1827, 0.5402], ["Nb", 0.2412, 0.7661, 0.6377], ["O", 0.6868, 0.7898, 0.1329], ["O", 0.0044, 0.0674, 0.0579], ["O", 0.7115, 0.8418, 0.7302], ["O", 0.6272, 0.0364, 0.5788], ["Sr", 0.049, 0.0165, 0.2632], ["O", 0.2484, 0.3985, 0.9156], ["O", 0.9955, 0.5456, 0.4026], ["Sr", 0.1821, 0.2058, 0.0403], ["O", 0.3405, 0.7505, 0.7696], ["O", 0.4911, 0.2921, 0.021], ["O", 0.1942, 0.0885, 0.4389], ["O", 0.2267, 0.8572, 0.9987], ["O", 0.2559, 0.3576, 0.3783]]}, "run_times": ["r²SCAN and HSE06 on the channel's crystal in our DFT code (4 atoms): 11 s on 16 vCPUs (Intel Xeon).", "melt and quench of the insulator on the channel with PET-MAD, 10 runs (275 atoms): 830 to 1,552 s each on 16 vCPUs (AMD EPYC, Intel Xeon).", "r²SCAN relaxation of the stack in our DFT code, 10 runs (365 atoms): 424 to 785 s each on 16 vCPUs (AMD EPYC, Intel Xeon).", "melt, quench and vibrations of the glass with PET-MAD, on its energy's gradient, 6 runs (98 atoms): 3,499 to 3,611 s each on 4 vCPUs (AMD EPYC).", "r²SCAN relaxation of the glass in our DFT code, 6 runs (98 atoms): 109 to 574 s each on 16 vCPUs (AMD EPYC, Intel Xeon).", "levels of the glass in our DFT code, once with HSE06 and twice with dielectric-dependent PBE0, 6 runs (98 atoms): 248 to 637 s each on 16 vCPUs (AMD EPYC, Intel Xeon)."]}